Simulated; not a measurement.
{"material": "ZrSi on H-terminated diamond(111)", "family": "contacts to diamond", "design": {"semiconductor": "diamond", "face": "(111)", "contact": "ZrSi", "termination": "H"}, "name": "ZrSi on H-terminated diamond(111)", "semiconductor": "diamond", "semiconductor_face": "(111)", "contact": "ZrSi", "contact_structure": "FeB type", "contact_space_group": "Pnma", "spin": "none, so any magnetic order is left out", "terminating_element": "H", "segregated_element": null, "method": "Periodic cells of alternating semiconductor and contact, each with two interfaces and its own orientation of the contact, which takes the strain. The learned potential PET-MAD chose each cell's endings and arrangement. Our DFT code then relaxed all but the semiconductor's middle in r²SCAN (PAW, 480 eV). A barrier joins r²SCAN's Fermi level to the bulk's HSE06 band edges through the electrostatic potential in that middle, with spin–orbit coupling in the valence edge. It and the interface energy are means of the cell's two interfaces. The interface energy is against the bulk semiconductor and the strained contact, whose strain energy is the learned potential's, at the chemical potentials given, which are in the middle of any range that is left free, and against the pure element for any added atoms. That with no reservoir has each cell at the potentials that favour it least, of those that the two crystals allow. A relaxation has settled once its forces are under 0.12 eV/Å and the next step promises under 0.03 eV, or once they are under 0.35 eV/Å and two steps have gained under 0.03 eV.", "check_against_measurements": {"summary": "This method failed its comparison with measurements on such contacts. Against published hole barriers of 38 contacts on bare or terminated diamond, it was 0.62 eV off (root mean square), and 0.31 eV too high on average. The difference between two contacts or terminations was 0.66 eV off, which ties with the 0.67 eV of predicting none. Compounds and interface energies are unchecked. That comparison came before terminated faces were made to keep their order, and a rerun of most of those cases was no better. The calculated gap is 5.30 eV, against a measured 5.47 (as quoted by Baumann and Nemanich, Journal of Applied Physics 83, 2072, 1998). So these values are this method's, and aren't known to be a real contact's.", "properties": {}}, "notes": ["with one cell, the barrier is that of the arrangement found, and another search could give a different one", "every interface is clean and at 0 K; the search lets the outer 3 to 4 Å of each crystal mix, which for a reactive metal can take up most or all of the contact, as that may be only 11 Å thick", "the search is short and can miss the lowest arrangement, and the barriers have no image lowering or band bending", "the k-mesh is shifted to leave out the zone's centre, so states at a band's very edge aren't sampled; a negative barrier means that the Fermi level lies in the band, and its size is rough", "VASP supplied the band edges' small steps from the k-mesh to the true extrema, and the spin–orbit shift", "each face has one terminating atom for each of its outer atoms, and the search favoured arrangements that keep that layer on it under the contact"], "electron_barrier_eV": 4.12, "hole_barrier_eV": 1.17, "hse06_band_gap_eV": 5.3, "interface_energy_J_per_m2": 0.84, "interface_energy_with_no_reservoir_J_per_m2": 0.84, "values_are": "means over the cells", "cells_without_a_result": 0, "barrier_standard_error_eV": 0.14, "barrier_standard_error_is": "from the 0.14 eV by which such a contact's cells usually scatter", "chemical_potentials_against_the_elements_eV": {"C": 0.0, "Zr": -0.99, "Si": -0.99}, "cells": [{"contact_face": "(001)", "contact_strains_percent": [-0.4, -6.7], "area_angstrom2": 49.4, "formula": "C180H18Si24Zr24", "electron_barrier_eV": 4.12, "hole_barrier_eV": 1.17, "interface_energy_J_per_m2": 0.84, "k_mesh": [4, 4, 1], "largest_force_eV_per_angstrom": 0.347, "relaxation_settled": true, "thickest_mixed_layer_angstrom": 0.0, "contact_atoms": 48, "contact_atoms_over_3.6_angstrom_from_the_semiconductors": 48, "structure_from_the_learned_potential": {"lattice_angstrom": [[7.553, 0.0, 0.0], [-3.777, 6.541, 0.0], [-1.382, -1.314, 41.295]], "species": ["Zr", "Zr", "Si", "Si", "Zr", "Zr", "Si", "Si", "Zr", "Zr", "Si", "Si", "H", "H", "H", "H", "H", "H", "H", "H", "H", "C", "C", "C", "C", "C", "C", "C", "C", "C", "C", "C", "C", "C", "C", "C", "C", "C", "C", "C", "C", "C", "C", "C", "C", "C", "C", "C", "C", "C", "C", "C", "C", "C", "C", "C", "C", "C", "C", "C", "C", "C", "C", "C", "C", "C", "C", "C", "C", "C", "C", "C", "C", "C", "C", "C", "C", "C", "C", "C", "C", "C", "C", "C", "C", "C", "C", "C", "C", "C", "C", "C", "C", "C", "C", "C", "C", "C", "C", "C", "C", "C", "C", "C", "C", "C", "C", "C", "C", "C", "C", "C", "C", "C", "C", "C", "C", "C", "C", "C", "C", "C", "C", "C", "C", "C", "C", "C", "C", "C", "C", "C", "C", "C", "C", "C", "C", "C", "C", "C", "C", "C", "C", "C", "C", "C", "C", "C", "C", "C", "C", "C", "C", "C", "C", "C", "C", "C", "C", "C", "C", "C", "C", "C", "C", "C", "C", "C", "C", "C", "C", "C", "C", "C", "C", "C", "C", "C", "C", "C", "C", "C", "C", "C", "C", "C", "C", "C", "C", "C", "C", "C", "C", "C", "C", "C", "C", "C", "C", "C", "C", "H", "H", "H", "H", "H", "H", "H", "H", "H", "Si", "Si", "Zr", "Zr", "Si", "Si", "Zr", "Zr", "Si", "Si", "Zr", "Zr", "Si", "Si", "Zr", "Zr", "Zr", "Zr", "Si", "Si", "Si", "Si", "Zr", "Zr", "Zr", "Zr", "Si", "Si", "Si", "Si", "Zr", "Zr", "Zr", "Zr", "Si", "Si"], "cartesian_positions_angstrom": [[1.079, 5.276, -16.998], [-2.698, 5.275, -16.997], [-0.811, 3.414, -16.976], [2.967, 3.414, -16.974], [6.744, 0.975, -15.598], [2.968, 0.975, -15.597], [1.078, 2.855, -15.517], [4.855, 2.853, -15.504], [-0.805, 4.351, -14.352], [2.965, 4.349, -14.347], [-2.7, 6.156, -14.316], [1.08, 6.16, -14.307], [1.256, 2.178, -11.611], [2.522, 4.361, -11.609], [0.012, 4.372, -11.604], [6.288, 2.184, -11.607], [-2.525, 4.354, -11.603], [3.784, 2.179, -11.614], [-0.001, 0.015, -11.611], [5.035, 0.004, -11.602], [2.526, 0.001, -11.609], [1.26, 2.18, -10.506], [-1.26, 2.184, -10.502], [0.001, 0.006, -10.511], [3.775, 2.178, -10.508], [5.036, 0.003, -10.502], [-2.515, 4.361, -10.496], [2.519, -0.001, -10.508], [2.523, 4.361, -10.494], [0.004, 4.359, -10.492], [1.263, 5.091, -10.018], [0.002, 2.904, -10.02], [2.519, 2.905, -10.021], [-1.255, 5.09, -10.018], [3.78, 5.095, -10.019], [1.262, 0.726, -10.022], [5.032, 2.906, -10.019], [3.775, 0.725, -10.02], [6.296, 0.729, -10.021], [2.518, 2.909, -8.473], [3.779, 5.09, -8.472], [-1.258, 5.088, -8.472], [0.0, 2.905, -8.475], [1.263, 5.091, -8.47], [3.776, 0.723, -8.476], [5.035, 2.906, -8.472], [1.262, 0.726, -8.478], [6.29, 0.732, -8.477], [2.522, 5.82, -7.961], [-2.516, 5.815, -7.959], [-1.258, 3.634, -7.962], [2.519, 1.454, -7.962], [0.0, 5.812, -7.96], [0.002, 1.45, -7.962], [1.257, 3.635, -7.963], [5.031, 1.454, -7.96], [3.777, 3.637, -7.963], [-2.516, 5.817, -6.419], [0.002, 5.815, -6.419], [2.52, 5.816, -6.419], [1.259, 3.636, -6.423], [3.774, 3.637, -6.422], [-0.002, 1.452, -6.42], [2.52, 1.453, -6.42], [5.035, 1.456, -6.421], [-1.258, 3.633, -6.42], [-1.257, 6.541, -5.9], [1.26, 6.544, -5.908], [0.0, 4.361, -5.904], [3.777, 2.184, -5.907], [0.002, -0.0, -5.902], [2.516, 4.363, -5.904], [-1.26, 2.18, -5.903], [1.259, 2.181, -5.912], [5.035, 4.362, -5.908], [2.519, 0.001, -4.358], [5.036, 0.001, -4.368], [3.775, 2.184, -4.366], [0.0, 4.359, -4.363], [7.555, 0.001, -4.362], [2.515, 4.362, -4.363], [5.035, 4.359, -4.366], [6.294, 2.179, -4.362], [1.257, 2.182, -4.372], [5.035, 2.906, -3.851], [3.776, 5.087, -3.854], [6.296, 0.725, -3.852], [0.0, 2.904, -3.851], [-1.26, 5.085, -3.852], [1.259, 0.731, -3.852], [2.514, 2.907, -3.853], [1.257, 5.09, -3.851], [3.78, 0.73, -3.852], [5.036, 2.907, -2.313], [3.777, 5.088, -2.313], [6.294, 0.727, -2.313], [0.0, 2.907, -2.313], [-1.259, 5.088, -2.313], [1.259, 0.727, -2.313], [2.518, 2.907, -2.313], [1.259, 5.088, -2.313], [3.777, 0.727, -2.313], [-1.259, 3.634, -1.799], [-2.518, 5.814, -1.799], [0.0, 1.454, -1.799], [1.259, 3.634, -1.799], [0.0, 5.814, -1.799], [2.518, 1.454, -1.799], [3.777, 3.634, -1.799], [2.518, 5.814, -1.799], [5.036, 1.454, -1.799], [-1.259, 3.634, -0.257], [-2.518, 5.814, -0.257], [0.0, 1.454, -0.257], [1.259, 3.634, -0.257], [0.0, 5.814, -0.257], [2.518, 1.454, -0.257], [3.777, 3.634, -0.257], [2.518, 5.814, -0.257], [5.036, 1.454, -0.257], [0.0, 4.361, 0.257], [-1.259, 6.541, 0.257], [1.259, 2.18, 0.257], [2.518, 4.361, 0.257], [1.259, 6.541, 0.257], [3.777, 2.18, 0.257], [5.036, 4.361, 0.257], [0.0, 0.0, 0.257], [-1.259, 2.18, 0.257], [0.0, 4.361, 1.799], [-1.259, 6.541, 1.799], [1.259, 2.18, 1.799], [2.518, 4.361, 1.799], [1.259, 6.541, 1.799], [3.777, 2.18, 1.799], [5.036, 4.361, 1.799], [0.0, 0.0, 1.799], [-1.259, 2.18, 1.799], [1.259, 5.088, 2.313], [3.777, 0.727, 2.313], [2.518, 2.907, 2.313], [3.777, 5.088, 2.313], [6.294, 0.727, 2.313], [5.036, 2.907, 2.313], [-1.259, 5.088, 2.313], [1.259, 0.727, 2.313], [0.0, 2.907, 2.313], [1.262, 5.092, 3.854], [3.781, 0.728, 3.852], [2.515, 2.902, 3.851], [3.774, 5.088, 3.852], [6.294, 0.727, 3.85], [5.035, 2.905, 3.853], [-1.257, 5.09, 3.856], [1.256, 0.721, 3.851], [-0.001, 2.903, 3.854], [3.775, 3.633, 4.367], [2.517, 1.446, 4.364], [1.258, 3.636, 4.362], [2.519, 5.818, 4.365], [-2.518, 5.81, 4.368], [-1.26, 3.635, 4.365], [5.038, 1.452, 4.365], [-0.0, 1.449, 4.365], [0.002, 5.817, 4.366], [1.258, 3.636, 5.902], [3.776, 3.635, 5.91], [2.518, 1.452, 5.906], [-2.518, 5.814, 5.909], [2.517, 5.813, 5.907], [-1.259, 3.635, 5.907], [5.032, 1.457, 5.905], [0.001, 1.456, 5.907], [0.001, 5.817, 5.908], [1.262, 2.184, 6.42], [2.516, 4.358, 6.42], [7.552, 0.001, 6.419], [5.038, 0.004, 6.421], [3.774, 2.181, 6.425], [2.517, -0.0, 6.421], [0.001, 4.361, 6.416], [6.293, 2.181, 6.421], [-2.518, 4.36, 6.419], [2.514, 4.366, 7.962], [1.256, 2.189, 7.964], [-0.006, 4.367, 7.961], [7.552, 0.005, 7.966], [-1.262, 2.192, 7.969], [-2.523, 4.366, 7.963], [2.513, 0.005, 7.969], [5.03, 0.004, 7.971], [3.77, 2.19, 7.972], [1.255, 0.737, 8.446], [6.293, 0.735, 8.439], [3.769, 0.734, 8.448], [1.254, 5.089, 8.449], [3.772, 5.092, 8.448], [-0.001, 2.915, 8.452], [5.031, 2.915, 8.454], [-1.264, 5.091, 8.447], [2.511, 2.914, 8.459], [1.257, 0.74, 9.553], [1.248, 5.089, 9.547], [3.776, 5.088, 9.549], [-1.26, 5.085, 9.546], [5.037, 2.919, 9.557], [6.277, 0.739, 9.551], [0.004, 2.921, 9.556], [2.51, 2.92, 9.563], [3.765, 0.732, 9.564], [1.584, 5.371, 12.255], [-2.189, 5.372, 12.258], [3.474, 0.636, 12.279], [-0.306, 0.634, 12.282], [1.584, 2.142, 13.426], [5.361, 2.141, 13.432], [-0.302, 4.016, 13.543], [3.474, 4.016, 13.543], [3.474, 1.576, 14.911], [-0.302, 1.577, 14.914], [-2.19, 6.254, 14.94], [1.587, 6.254, 14.942], [3.475, 4.825, 16.203], [-0.302, 4.825, 16.202], [5.363, 2.964, 16.234], [1.587, 2.964, 16.234], [3.475, 0.718, 17.59], [-0.302, 0.718, 17.591], [1.586, 5.388, 17.641], [-2.191, 5.388, 17.64], [5.362, 2.118, 18.902], [1.586, 2.118, 18.902], [3.475, 3.981, 18.94], [-0.302, 3.981, 18.939], [1.586, 6.232, 20.297], [-2.191, 6.232, 20.297], [3.474, 1.557, 20.331], [-0.303, 1.557, 20.33], [3.474, 4.827, 21.595], [-0.303, 4.827, 21.595], [5.363, 2.956, 21.644], [1.586, 2.956, 21.644], [3.474, 0.708, 23.0], [-0.302, 0.709, 22.998], [1.585, 5.39, 23.035], [-2.192, 5.39, 23.034]]}, "structure_relaxed_in_r2scan": {"lattice_angstrom": [[7.553, 0.0, 0.0], [-3.777, 6.541, 0.0], [-1.379, -1.303, 41.443]], "species": ["Zr", "Zr", "Si", "Si", "Zr", "Zr", "Si", "Si", "Zr", "Zr", "Si", "Si", "H", "H", "H", "H", "H", "H", "H", "H", "H", "C", "C", "C", "C", "C", "C", "C", "C", "C", "C", "C", "C", "C", "C", "C", "C", "C", "C", "C", "C", "C", "C", "C", "C", "C", "C", "C", "C", "C", "C", "C", "C", "C", "C", "C", "C", "C", "C", "C", "C", "C", "C", "C", "C", "C", "C", "C", "C", "C", "C", "C", "C", "C", "C", "C", "C", "C", "C", "C", "C", "C", "C", "C", "C", "C", "C", "C", "C", "C", "C", "C", "C", "C", "C", "C", "C", "C", "C", "C", "C", "C", "C", "C", "C", "C", "C", "C", "C", "C", "C", "C", "C", "C", "C", "C", "C", "C", "C", "C", "C", "C", "C", "C", "C", "C", "C", "C", "C", "C", "C", "C", "C", "C", "C", "C", "C", "C", "C", "C", "C", "C", "C", "C", "C", "C", "C", "C", "C", "C", "C", "C", "C", "C", "C", "C", "C", "C", "C", "C", "C", "C", "C", "C", "C", "C", "C", "C", "C", "C", "C", "C", "C", "C", "C", "C", "C", "C", "C", "C", "C", "C", "C", "C", "C", "C", "C", "C", "C", "C", "C", "C", "C", "C", "C", "C", "C", "C", "C", "C", "C", "H", "H", "H", "H", "H", "H", "H", "H", "H", "Si", "Si", "Zr", "Zr", "Si", "Si", "Zr", "Zr", "Si", "Si", "Zr", "Zr", "Si", "Si", "Zr", "Zr", "Zr", "Zr", "Si", "Si", "Si", "Si", "Zr", "Zr", "Zr", "Zr", "Si", "Si", "Si", "Si", "Zr", "Zr", "Zr", "Zr", "Si", "Si"], "cartesian_positions_angstrom": [[1.08, 5.283, -17.074], [-2.696, 5.282, -17.075], [-0.812, 3.412, -17.043], [2.966, 3.412, -17.045], [6.743, 0.941, -15.716], [2.966, 0.941, -15.715], [1.078, 2.86, -15.536], [4.855, 2.859, -15.532], [-0.802, 4.377, -14.397], [2.971, 4.377, -14.4], [-2.695, 6.146, -14.399], [1.081, 6.149, -14.398], [1.262, 2.175, -11.62], [2.504, 4.37, -11.624], [0.007, 4.361, -11.622], [6.289, 2.172, -11.625], [-2.515, 4.364, -11.614], [3.786, 2.175, -11.615], [0.003, -0.0, -11.613], [5.033, 0.006, -11.609], [2.516, 0.005, -11.617], [1.261, 2.18, -10.516], [-1.256, 2.18, -10.519], [0.001, -0.002, -10.513], [3.78, 2.179, -10.51], [5.038, 0.001, -10.509], [-2.514, 4.36, -10.506], [2.518, 0.002, -10.516], [2.518, 4.362, -10.508], [-0.004, 4.361, -10.509], [1.256, 5.088, -10.031], [0.001, 2.907, -10.032], [2.519, 2.908, -10.034], [-1.259, 5.091, -10.024], [3.778, 5.086, -10.028], [1.258, 0.726, -10.029], [5.039, 2.906, -10.029], [3.777, 0.725, -10.027], [6.297, 0.728, -10.028], [2.523, 2.906, -8.482], [3.776, 5.092, -8.479], [-1.253, 5.085, -8.476], [0.003, 2.91, -8.481], [1.258, 5.085, -8.479], [3.777, 0.728, -8.48], [5.034, 2.904, -8.479], [1.255, 0.724, -8.48], [6.301, 0.725, -8.48], [2.515, 5.814, -7.967], [-2.514, 5.81, -7.969], [-1.26, 3.63, -7.969], [2.515, 1.452, -7.968], [0.002, 5.817, -7.966], [0.001, 1.458, -7.968], [1.263, 3.633, -7.968], [5.04, 1.45, -7.969], [3.779, 3.638, -7.968], [-2.515, 5.816, -6.428], [0.002, 5.815, -6.425], [2.518, 5.816, -6.424], [1.259, 3.632, -6.424], [3.779, 3.631, -6.425], [0.0, 1.454, -6.428], [2.52, 1.451, -6.426], [5.041, 1.454, -6.426], [-1.257, 3.638, -6.426], [-1.258, 6.54, -5.911], [1.258, 6.542, -5.91], [0.002, 4.363, -5.912], [3.779, 2.178, -5.908], [0.004, 0.0, -5.911], [2.52, 4.36, -5.912], [-1.255, 2.185, -5.911], [1.261, 2.176, -5.911], [5.036, 4.363, -5.912], [2.52, 0.0, -4.37], [5.036, 0.003, -4.369], [3.776, 2.18, -4.365], [0.0, 4.362, -4.371], [7.557, 0.001, -4.37], [2.519, 4.362, -4.369], [5.034, 4.361, -4.368], [6.295, 2.175, -4.368], [1.257, 2.178, -4.369], [5.037, 2.907, -3.856], [3.776, 5.091, -3.853], [6.297, 0.722, -3.853], [-0.002, 2.909, -3.854], [-1.259, 5.088, -3.855], [1.262, 0.725, -3.852], [2.515, 2.908, -3.854], [1.259, 5.09, -3.855], [3.776, 0.726, -3.853], [5.036, 2.907, -2.313], [3.777, 5.088, -2.313], [6.294, 0.727, -2.313], [0.0, 2.907, -2.313], [-1.259, 5.088, -2.313], [1.259, 0.727, -2.313], [2.518, 2.907, -2.313], [1.259, 5.088, -2.313], [3.777, 0.727, -2.313], [-1.259, 3.634, -1.799], [-2.518, 5.814, -1.799], [0.0, 1.454, -1.799], [1.259, 3.634, -1.799], [0.0, 5.814, -1.799], [2.518, 1.454, -1.799], [3.777, 3.634, -1.799], [2.518, 5.814, -1.799], [5.036, 1.454, -1.799], [-1.259, 3.634, -0.257], [-2.518, 5.814, -0.257], [0.0, 1.454, -0.257], [1.259, 3.634, -0.257], [0.0, 5.814, -0.257], [2.518, 1.454, -0.257], [3.777, 3.634, -0.257], [2.518, 5.814, -0.257], [5.036, 1.454, -0.257], [0.0, 4.361, 0.257], [-1.259, 6.541, 0.257], [1.259, 2.18, 0.257], [2.518, 4.361, 0.257], [1.259, 6.541, 0.257], [3.777, 2.18, 0.257], [5.036, 4.361, 0.257], [0.0, 0.0, 0.257], [-1.259, 2.18, 0.257], [0.0, 4.361, 1.799], [-1.259, 6.541, 1.799], [1.259, 2.18, 1.799], [2.518, 4.361, 1.799], [1.259, 6.541, 1.799], [3.777, 2.18, 1.799], [5.036, 4.361, 1.799], [0.0, 0.0, 1.799], [-1.259, 2.18, 1.799], [1.259, 5.088, 2.313], [3.777, 0.727, 2.313], [2.518, 2.907, 2.313], [3.777, 5.088, 2.313], [6.294, 0.727, 2.313], [5.036, 2.907, 2.313], [-1.259, 5.088, 2.313], [1.259, 0.727, 2.313], [0.0, 2.907, 2.313], [1.259, 5.092, 3.854], [3.776, 0.731, 3.853], [2.511, 2.908, 3.851], [3.776, 5.087, 3.854], [6.295, 0.733, 3.855], [5.034, 2.915, 3.852], [-1.258, 5.09, 3.855], [1.255, 0.725, 3.852], [-0.003, 2.91, 3.853], [3.769, 3.631, 4.364], [2.513, 1.454, 4.365], [1.255, 3.637, 4.363], [2.518, 5.82, 4.369], [-2.519, 5.815, 4.37], [-1.26, 3.636, 4.366], [5.033, 1.461, 4.367], [0.001, 1.459, 4.368], [-0.0, 5.82, 4.368], [1.259, 3.631, 5.904], [3.775, 3.634, 5.904], [2.514, 1.466, 5.908], [-2.516, 5.822, 5.912], [2.515, 5.817, 5.914], [-1.261, 3.636, 5.906], [5.033, 1.458, 5.912], [-0.006, 1.458, 5.911], [-0.001, 5.816, 5.912], [1.252, 2.183, 6.424], [2.516, 4.36, 6.422], [7.551, 0.004, 6.424], [5.032, 0.006, 6.424], [3.775, 2.184, 6.427], [2.52, 0.012, 6.421], [0.0, 4.359, 6.415], [6.29, 2.186, 6.422], [-2.52, 4.364, 6.418], [2.514, 4.363, 7.969], [1.258, 2.183, 7.971], [-0.002, 4.363, 7.962], [7.551, 0.004, 7.973], [-1.261, 2.184, 7.972], [-2.518, 4.364, 7.967], [2.515, 0.003, 7.971], [5.03, 0.002, 7.975], [3.774, 2.186, 7.977], [1.256, 0.731, 8.452], [6.291, 0.731, 8.449], [3.772, 0.733, 8.448], [1.255, 5.088, 8.451], [3.775, 5.09, 8.453], [-0.001, 2.91, 8.453], [5.034, 2.912, 8.46], [-1.259, 5.091, 8.452], [2.514, 2.91, 8.464], [1.266, 0.72, 9.56], [1.254, 5.086, 9.551], [3.775, 5.089, 9.555], [-1.262, 5.092, 9.552], [5.035, 2.916, 9.564], [6.277, 0.723, 9.561], [0.001, 2.918, 9.559], [2.509, 2.919, 9.569], [3.787, 0.728, 9.563], [1.584, 5.375, 12.275], [-2.194, 5.377, 12.275], [3.47, 0.605, 12.27], [-0.31, 0.604, 12.268], [1.586, 2.122, 13.401], [5.363, 2.122, 13.403], [-0.302, 4.039, 13.586], [3.475, 4.039, 13.586], [3.476, 1.57, 14.914], [-0.301, 1.57, 14.913], [-2.193, 6.241, 14.947], [1.584, 6.241, 14.947], [3.476, 4.815, 16.235], [-0.3, 4.816, 16.235], [5.368, 2.947, 16.238], [1.59, 2.947, 16.238], [3.467, 0.739, 17.614], [-0.309, 0.739, 17.614], [1.584, 5.388, 17.657], [-2.193, 5.388, 17.657], [5.358, 2.131, 18.935], [1.582, 2.131, 18.934], [3.459, 4.004, 18.989], [-0.317, 4.004, 18.989], [1.602, 6.213, 20.321], [-2.174, 6.214, 20.321], [3.48, 1.546, 20.375], [-0.297, 1.546, 20.375], [3.478, 4.829, 21.654], [-0.299, 4.83, 21.654], [5.371, 2.937, 21.697], [1.594, 2.938, 21.697], [3.471, 0.73, 23.073], [-0.306, 0.731, 23.072], [1.585, 5.403, 23.075], [-2.191, 5.403, 23.076]]}}], "run_times": ["structure search with the learned potential PET-MAD (246 atoms): 2,350 s on 16 vCPUs (AMD EPYC).", "r²SCAN relaxation in our DFT code (246 atoms): 239 s on 16 vCPUs (Intel Xeon).", "r²SCAN single point in our DFT code (246 atoms): 971 s on 16 vCPUs (Intel Xeon)."]}